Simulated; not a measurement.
{"formula": "La5CuZn4", "space_group": "P4/mmm", "property": "electric field gradients and quadrupole couplings", "method": {"name": "r²SCAN", "program": "dft", "known_error": "In our tests on 74 crystals, 83 quadrupole couplings of various elements lay typically 10% from the measured ones, and within 25% four times in five, though small ones can be far off."}, "notes": ["The gradients are for atoms at rest. Vzz is the tensor's principal value of largest size. A coupling is the size of eQVzz/h, for the isotope's tabulated quadrupole moment Q (Stone, IAEA, INDC(NDS)-0833, 2021). A site's number counts its element's sites in the structure's order."], "caution": "Some of these results are doubtful; see the notes after them.", "values": {"sites": {"La1": {"Vzz_1e21_V_per_m2": null}, "La2": {"Vzz_1e21_V_per_m2": 1.09, "asymmetry": 0.0, "isotope": "139La", "quadrupole_coupling_size_MHz": 5.43, "highest_NQR_line_MHz": 1.16}, "La3": {"Vzz_1e21_V_per_m2": 1.56, "asymmetry": 0.0, "isotope": "139La", "quadrupole_coupling_size_MHz": 7.79, "highest_NQR_line_MHz": 1.67}, "Cu": {"Vzz_1e21_V_per_m2": -0.36, "asymmetry": 0.0, "Vzz_axis": "along c", "isotope": "63Cu", "quadrupole_coupling_size_MHz": 1.93, "highest_NQR_line_MHz": 0.966}, "Zn1": {"Vzz_1e21_V_per_m2": 0.19, "asymmetry": 0.0, "isotope": "67Zn", "quadrupole_coupling_size_MHz": 0.569, "highest_NQR_line_MHz": 0.171}, "Zn2": {"Vzz_1e21_V_per_m2": 0.23, "asymmetry": 0.0, "isotope": "67Zn", "quadrupole_coupling_size_MHz": 0.69, "highest_NQR_line_MHz": 0.207}}}, "structure": {"cell": {"a": 3.74, "c": 18.585}, "sites": [["La", "1a", 0, 0, 0], ["La", "2g", 0, 0, 0.202], ["La", "2g", 0, 0, 0.4042], ["Cu", "1d", 0.5, 0.5, 0.5], ["Zn", "2h", 0.5, 0.5, 0.1009], ["Zn", "2h", 0.5, 0.5, 0.3022]], "relaxed_in": "r²SCAN", "starting_structure": "a calculated one from the Alexandria database"}, "ground_state": {"method": "r²SCAN", "program": "dft", "energy_above_hull_meV_per_atom": 11, "magnetic_order": "none"}, "notes_on_the_results": {"notes": ["In 10²¹ V/m², Vzz comes out as +0.23 (asymmetry 0.00) at La1. That isn't given as a value, since it changes much with the k-points.", "By Löwdin's projections, Cu's d orbitals hold 9.70 electrons, and dxy + dx²−y² − (dxz + dyz)/2 − dz² is 0.00, with z along the axis of Vzz. These counts move charge from anions to cations, so they compare only between sites with like neighbours, and to about 0.03 electron. A positive imbalance makes Vzz more positive, but uneven p orbitals, which aren't counted, often outweigh it.", "At La2, La3, Zn1 and Zn2, a coarser mesh of k-points may change the gradient by up to a quarter, or by 0.04 × 10²¹ V/m² where it is small."]}, "run_times": {"this_property": ["r²SCAN single point with electric field gradients, 2 runs (10 atoms): 15 s (1,452 k-points) and 15 s (864 k-points) on 16 vCPUs (AMD EPYC).", "r²SCAN single point (10 atoms, 507 k-points): 40 s on 4 vCPUs (AMD EPYC).", "Together these used 11 vCPU-minutes."]}}